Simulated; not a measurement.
{"material": "amorphous SiO₂/largely crystalline HfO₂ with an oxide layer of 50% Al and 50% Tm", "family": "dipole layers between amorphous silica and largely crystalline hafnia", "design": {"dopant": "Tm", "codopant": "Al", "share": 50}, "added_cations_1e14_per_cm2": {"Al": 3.63, "Tm": 3.63}, "method": "Learned potentials made this structure. NEP89 quenched the two films, and PET-MAD relaxed them, and then, with every mass set to 25 u, melted the middle of the stack at 5000 K, held it at 3200 K for 4.5 ps, cooled it to 1400 K in 9 ps and then to 100 K, and relaxed it. r²SCAN in our DFT code at 500 eV (PAW, Γ point, dipole correction) then relaxed it for up to 12 steps, towards 0.12 eV/Å. Atoms tagged 0 stayed where the potentials put them, and those tagged 2 moved as one body. The undoped stacks' and crystalline oxides' values were calculated beforehand in our DFT code, with the same PAW files. A threshold shift is the vacuum step of a blank, which is the same stack with a layer of HfO₂, less this stack's. The learned potential is poor for open 4f shells, so it melted Lu in place of Tm, and only the DFT relaxation tells the two apart. There Tm is trivalent, with its 4f electrons held in the core, so their levels are left out of the gap.", "check_against_measurements": "This method missed its check: for six elements, differences between mean shifts were 0.32 V off, where 0.25 was allowed and predicting no change gives 0.44. That supports a large change's direction, and not its size. The other quantities are unchecked. Measured with Al alone, in other stacks: +40 mV for each 10¹⁴/cm² (Suarez-Segovia et al., IEEE Electron Device Letters), and +0.12 V for 0.56 nm of its oxide (Zheng et al., IEEE Transactions on Electron Devices, 2022). No measured shift was compared for Tm.", "limits": "There is no silicon channel, gate metal or fixed charge, and the layer was put at the interface by hand. The potentials have no explicit long-range electrostatics. PET-MAD's energies favour large dipoles more than r²SCAN's do, so it probably exaggerates differences between layers. The slab's free faces can set its gap. The melt's height is fixed by an assumed volume for each oxide, which the added thickness mostly repeats.", "note": "This is one small glass. Its step scatters from glass to glass by 0.6 to 1.2 V, depending on the layer, so only the mean of many is a prediction. A state's shares are as our DFT code divides it among the atoms, and another division would give other shares.", "caution": "Some of these results are doubtful; see the notes after them.", "zero_of_the_shifts": "The blank only adds HfO₂ to HfO₂, which should shift nothing, yet its vacuum step lies 0.26 ± 0.05 V from that of the stack with no layer, for an unknown cause. So the zero of these shifts is unsure by about that much, and those from the blank were mostly more negative than the measured ones. This layer's mean shift is negative from the blank and positive from the stack with no layer, so the calculation doesn't show which way it moves a threshold.", "threshold_shift_of_all_cells_V": {"mean": -0.088, "standard_error": 0.086, "cells": 127, "mean_from_the_stack_with_no_layer": 0.173}, "r2SCAN": {"vacuum_step_hafnia_less_silica_eV": -0.114, "slab_gap_eV": 3.661, "highest_filled_state_shares": {"O": 0.95, "Si": 0.0, "Hf": 0.05, "Tm": 0.0, "Al": 0.0}, "lowest_empty_state_shares": {"O": 0.56, "Si": 0.06, "Hf": 0.21, "Tm": 0.15, "Al": 0.02}, "threshold_shift_V": -1.446, "largest_force_left_eV_per_angstrom": 0.072, "dopants": {"Al": {"effective_coordination_number": 4.21, "oxygen_bond_angstrom": 1.802, "share_of_its_oxygens_on_Si": 0.25, "share_of_its_oxygens_on_Hf": 0.69}, "Tm": {"effective_coordination_number": 4.79, "oxygen_bond_angstrom": 2.174, "share_of_its_oxygens_on_Si": 0.55, "share_of_its_oxygens_on_Hf": 0.55}}, "Si_O_Si_bridges": 40, "oxygens_on_one_Si": 16, "O_O_bonds": 0}, "structure_from_the_learned_potentials": {"cell_angstrom": [10.5, 10.5, 29.0], "elements": "O O Si O O O O Si Si O O Si O O O Si O O Si Si Si O O Si O O O Si O O Si Si O O O O O Si Si O O O Si Si O O Si O O Si O O O O O O O O O Si O Si Si O O O O Si Si O O Si O Hf O Hf O Hf Hf O O Hf Hf O O O O Hf O O O O O O O Hf O Hf O Hf O Hf O O Hf O O Hf O O O Hf O Hf O O O O O Hf O O O Hf O O O O Hf Hf O Hf Hf Hf O O O Hf O O O O O Hf Tm O O O Tm Al O O O O Al Tm O Tm O Al O O Al O", "tags": "01110100010100111001001000001100110001001010111011101010000110101111011111221112112122221122211211111212211122222222111112111212122112122221122211111111111111111111", "positions_angstrom": [[2.293, 9.936, 7.301], [7.799, 0.62, 10.238], [5.21, 7.385, 13.845], [2.705, 7.27, 11.114], [10.026, 10.475, 7.506], [0.718, 6.28, 12.577], [7.614, 9.796, 6.198], [3.198, 8.731, 6.707], [0.568, 2.601, 8.774], [4.104, 1.543, 12.67], [9.346, 1.275, 5.409], [3.848, 1.208, 11.15], [1.461, 1.271, 8.782], [9.196, 4.045, 5.541], [3.268, 4.736, 11.151], [6.456, 6.067, 9.916], [8.392, 6.153, 12.798], [6.15, 9.936, 8.353], [1.002, 10.329, 8.201], [3.854, 6.204, 11.475], [3.392, 6.002, 7.583], [3.493, 7.612, 7.86], [8.737, 8.707, 12.327], [0.441, 7.893, 5.907], [5.853, 1.203, 6.391], [0.282, 7.858, 7.548], [1.754, 5.787, 7.65], [6.083, 5.442, 6.849], [7.522, 7.193, 10.484], [5.13, 0.328, 10.61], [0.398, 6.431, 8.359], [9.341, 2.633, 6.33], [5.044, 6.607, 10.501], [3.652, 2.44, 10.103], [2.081, 8.043, 5.635], [0.166, 2.857, 7.232], [4.703, 9.292, 6.225], [3.096, 3.912, 9.767], [6.062, 10.117, 6.737], [10.09, 9.16, 5.325], [3.013, 0.053, 15.597], [6.029, 2.026, 8.852], [1.109, 1.917, 18.493], [9.2, 10.286, 6.101], [0.844, 9.448, 9.54], [1.506, 3.764, 9.398], [1.084, 10.073, 10.992], [9.614, 5.577, 7.763], [10.294, 0.467, 11.498], [5.94, 3.321, 15.29], [9.779, 2.382, 9.784], [6.267, 6.156, 8.292], [4.306, 6.288, 13.038], [4.55, 5.86, 6.382], [2.5, 0.263, 11.151], [10.116, 6.56, 5.395], [7.469, 5.895, 6.075], [5.995, 3.833, 6.852], [8.076, 2.392, 7.31], [6.307, 0.571, 9.533], [4.341, 8.63, 14.367], [9.087, 5.544, 6.186], [9.063, 1.42, 10.892], [3.85, 4.76, 8.553], [0.888, 8.761, 11.952], [4.517, 4.062, 15.264], [6.391, 7.855, 12.871], [1.121, 7.203, 11.362], [6.465, 2.39, 7.334], [6.838, 4.685, 10.658], [0.415, 6.7, 9.958], [7.766, 7.514, 12.056], [6.328, 4.666, 19.955], [7.228, 0.897, 16.222], [4.599, 0.519, 21.665], [8.091, 1.781, 23.244], [0.581, 0.994, 14.372], [1.124, 5.429, 19.346], [9.553, 2.222, 14.411], [6.337, 2.932, 23.673], [4.482, 9.822, 18.152], [6.336, 8.786, 18.315], [9.837, 4.367, 22.142], [0.907, 3.536, 18.166], [4.598, 5.769, 21.66], [9.844, 0.49, 23.618], [1.087, 0.524, 21.661], [4.593, 7.028, 23.241], [6.366, 2.863, 16.813], [9.728, 4.075, 13.669], [9.846, 8.182, 23.671], [8.094, 8.497, 21.858], [4.596, 8.496, 21.853], [6.304, 7.251, 19.699], [0.785, 6.163, 17.534], [4.592, 1.781, 23.244], [6.054, 1.834, 14.636], [4.484, 6.017, 19.592], [9.882, 9.703, 19.978], [4.113, 0.666, 19.609], [4.794, 7.389, 17.529], [1.088, 1.782, 23.243], [0.931, 1.052, 17.16], [1.088, 3.248, 21.851], [1.09, 7.032, 23.238], [2.692, 9.624, 20.116], [4.808, 4.827, 17.939], [9.292, 3.405, 18.177], [6.347, 0.491, 23.616], [4.591, 3.243, 21.849], [2.84, 5.739, 23.603], [9.844, 9.619, 22.145], [8.086, 5.774, 21.661], [2.839, 4.362, 22.139], [8.088, 3.247, 21.853], [1.082, 5.772, 21.658], [9.917, 6.571, 15.214], [2.94, 4.63, 20.02], [8.089, 5.012, 17.792], [8.409, 0.565, 19.602], [10.112, 7.076, 19.668], [2.841, 8.179, 23.669], [5.147, 2.144, 19.107], [4.254, 5.762, 16.267], [9.67, 4.59, 19.886], [6.342, 5.739, 23.617], [7.86, 7.548, 17.674], [6.341, 8.181, 23.675], [3.616, 8.859, 16.582], [6.346, 9.614, 22.147], [8.099, 0.524, 21.663], [1.154, 8.554, 19.444], [8.199, 6.264, 19.504], [6.34, 4.366, 22.144], [9.035, 2.54, 16.278], [9.838, 2.933, 23.671], [2.841, 0.49, 23.612], [8.092, 7.029, 23.245], [2.84, 2.931, 23.669], [2.709, 6.982, 15.848], [1.759, 8.796, 17.489], [1.093, 8.499, 21.847], [9.837, 5.74, 23.613], [2.844, 9.615, 22.144], [4.603, 0.301, 14.251], [5.821, 6.604, 15.179], [0.552, 8.971, 15.331], [7.839, 10.319, 17.808], [7.681, 4.126, 12.483], [6.121, 3.451, 18.595], [2.441, 1.642, 19.279], [7.731, 2.447, 18.951], [5.872, 9.988, 16.028], [8.597, 2.18, 12.263], [0.92, 7.36, 16.235], [9.943, 9.651, 13.655], [2.543, 7.015, 19.51], [7.937, 6.224, 16.065], [6.513, 9.971, 19.977], [1.267, 0.08, 15.805], [8.465, 0.463, 14.663], [7.09, 4.231, 14.573], [9.977, 5.795, 13.634], [10.116, 1.734, 19.213]]}, "structure_after_r2SCAN": {"cell_angstrom": [10.5, 10.5, 29.0], "elements": "O O Si O O O O Si Si O O Si O O O Si O O Si Si Si O O Si O O O Si O O Si Si O O O O O Si Si O O O Si Si O O Si O O Si O O O O O O O O O Si O Si Si O O O O Si Si O O Si O Hf O Hf O Hf Hf O O Hf Hf O O O O Hf O O O O O O O Hf O Hf O Hf O Hf O O Hf O O Hf O O O Hf O Hf O O O O O Hf O O O Hf O O O O Hf Hf O Hf Hf Hf O O O Hf O O O O O Hf Tm O O O Tm Al O O O O Al Tm O Tm O Al O O Al O", "tags": "01110100010100111001001000001100110001001010111011101010000110101111011111221112112122221122211211111212211122222222111112111212122112122221122211111111111111111111", "positions_angstrom": [[2.293, 9.936, 7.301], [7.793, 0.616, 10.204], [5.104, 7.476, 13.752], [2.641, 7.28, 11.014], [10.026, 10.475, 7.506], [0.679, 6.281, 12.533], [7.614, 9.796, 6.198], [3.198, 8.731, 6.707], [0.568, 2.601, 8.774], [4.036, 1.632, 12.608], [9.346, 1.275, 5.409], [3.816, 1.224, 11.111], [1.461, 1.271, 8.782], [9.196, 4.045, 5.541], [3.235, 4.74, 11.132], [6.41, 6.094, 9.904], [8.281, 6.219, 12.727], [6.15, 9.936, 8.353], [1.002, 10.329, 8.201], [3.788, 6.229, 11.416], [3.392, 6.002, 7.583], [3.493, 7.612, 7.86], [8.644, 8.772, 12.22], [0.441, 7.893, 5.907], [5.853, 1.203, 6.391], [0.282, 7.858, 7.548], [1.754, 5.787, 7.65], [6.083, 5.442, 6.849], [7.452, 7.245, 10.418], [5.112, 0.338, 10.606], [0.398, 6.431, 8.359], [9.341, 2.633, 6.33], [4.982, 6.624, 10.448], [3.634, 2.435, 10.039], [2.081, 8.043, 5.635], [0.166, 2.857, 7.232], [4.703, 9.292, 6.225], [3.08, 3.912, 9.753], [6.062, 10.117, 6.737], [10.09, 9.16, 5.325], [2.921, 0.117, 15.51], [6.029, 2.026, 8.852], [0.936, 2.018, 18.312], [9.2, 10.286, 6.101], [0.858, 9.422, 9.514], [1.489, 3.773, 9.391], [1.073, 10.068, 10.96], [9.614, 5.577, 7.763], [10.273, 0.468, 11.413], [5.83, 3.423, 15.138], [9.756, 2.396, 9.739], [6.267, 6.156, 8.292], [4.205, 6.355, 12.974], [4.55, 5.86, 6.382], [2.493, 0.245, 11.119], [10.116, 6.56, 5.395], [7.469, 5.895, 6.075], [5.995, 3.833, 6.852], [8.076, 2.392, 7.31], [6.294, 0.57, 9.533], [4.209, 8.7, 14.265], [9.087, 5.544, 6.186], [9.045, 1.436, 10.845], [3.85, 4.76, 8.553], [0.846, 8.768, 11.923], [4.39, 4.127, 15.064], [6.281, 7.944, 12.766], [1.072, 7.217, 11.33], [6.465, 2.39, 7.334], [6.786, 4.711, 10.628], [0.35, 6.692, 9.946], [7.67, 7.577, 11.986], [6.104, 4.733, 19.773], [7.191, 1.045, 16.103], [4.382, 0.608, 21.475], [7.874, 1.87, 23.054], [0.555, 1.056, 14.191], [0.918, 5.516, 19.196], [9.544, 2.281, 14.314], [6.12, 3.021, 23.483], [4.307, 9.867, 17.958], [6.175, 8.876, 18.113], [9.62, 4.456, 21.952], [0.722, 3.638, 18.011], [4.381, 5.858, 21.47], [9.627, 0.58, 23.428], [0.87, 0.614, 21.471], [4.376, 7.118, 23.052], [6.199, 2.936, 16.655], [9.612, 4.155, 13.585], [9.629, 8.271, 23.481], [7.877, 8.586, 21.668], [4.378, 8.585, 21.663], [6.094, 7.341, 19.503], [0.5, 6.273, 17.407], [4.374, 1.87, 23.054], [6.067, 1.986, 14.409], [4.272, 6.092, 19.411], [9.681, 9.796, 19.798], [3.937, 0.722, 19.413], [4.619, 7.455, 17.319], [0.871, 1.871, 23.053], [0.774, 1.198, 16.942], [0.871, 3.338, 21.662], [0.873, 7.121, 23.048], [2.483, 9.706, 19.92], [4.613, 4.888, 17.748], [9.105, 3.507, 18.042], [6.13, 0.58, 23.426], [4.374, 3.332, 21.66], [2.623, 5.828, 23.414], [9.626, 9.708, 21.955], [7.869, 5.864, 21.471], [2.622, 4.451, 21.949], [7.871, 3.337, 21.664], [0.865, 5.861, 21.468], [9.773, 6.719, 15.06], [2.737, 4.709, 19.828], [7.871, 5.079, 17.64], [8.22, 0.654, 19.432], [9.885, 7.164, 19.554], [2.624, 8.268, 23.48], [4.962, 2.195, 18.895], [4.088, 5.815, 16.088], [9.46, 4.675, 19.724], [6.124, 5.829, 23.427], [7.691, 7.623, 17.506], [6.124, 8.27, 23.485], [3.358, 8.872, 16.484], [6.129, 9.704, 21.957], [7.882, 0.613, 21.473], [0.921, 8.635, 19.314], [7.989, 6.358, 19.339], [6.122, 4.455, 21.954], [8.899, 2.655, 16.126], [9.621, 3.022, 23.481], [2.624, 0.579, 23.422], [7.875, 7.118, 23.056], [2.623, 3.02, 23.479], [2.493, 6.986, 15.726], [1.529, 8.866, 17.352], [0.876, 8.588, 21.658], [9.62, 5.83, 23.424], [2.627, 9.704, 21.954], [4.558, 0.371, 14.21], [5.702, 6.698, 15.067], [0.493, 9.056, 15.177], [7.729, 10.38, 17.64], [7.584, 4.142, 12.474], [5.923, 3.525, 18.42], [2.266, 1.713, 19.084], [7.541, 2.513, 18.762], [5.845, 10.151, 15.857], [8.586, 2.211, 12.197], [0.727, 7.433, 16.105], [9.855, 9.72, 13.546], [2.345, 7.094, 19.309], [7.778, 6.274, 15.904], [6.316, 10.06, 19.772], [1.181, 0.173, 15.656], [8.442, 0.559, 14.554], [6.98, 4.418, 14.541], [9.873, 5.867, 13.537], [9.94, 1.811, 19.013]]}, "notes_on_the_results": {"known_limit": "Where our DFT code holds a lanthanide's 4f shell in the core, it uses pslibrary's PAW files with an added f projector. That projector was set by agreement with VASP, so a repeat in VASP isn't wholly independent. "}, "run_times": ["melt and quench of 2 cells with the learned potential PET-MAD, 64 runs (164 atoms): 3,037 to 5,929 s each on 4 vCPUs (AMD EPYC, Intel Xeon).", "r²SCAN relaxation in our DFT code, 127 runs (164 atoms): 94 to 840 s each on 16 vCPUs (AMD EPYC, Intel Xeon).", "HSE06 single point in our DFT code, 4 runs (164 atoms): 530 to 1,198 s each on 16 vCPUs (AMD EPYC, Intel Xeon)."]}